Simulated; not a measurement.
{"formula": "Sr2Ag4InSn3", "space_group": "P-4m2", "property": "electric field gradients and quadrupole couplings", "method": {"name": "r²SCAN", "program": "dft", "known_error": "In our tests on 74 crystals, 83 quadrupole couplings of various elements lay typically 10% from the measured ones, and within 25% four times in five, though small ones can be far off."}, "notes": ["The gradients are for atoms at rest. Vzz is the tensor's principal value of largest size. A coupling is the size of eQVzz/h, for the isotope's tabulated quadrupole moment Q (Stone, IAEA, INDC(NDS)-0833, 2021). A site's number counts its element's sites in the structure's order.", "Spin–orbit coupling is left out, which can move the gradients at and beside In and Sn. In our tests it moved some heavy elements' by next to nothing, and Bi's in Bi₂Se₃ by over half."], "caution": "Some of these results are doubtful; see the notes after them.", "values": {"sites": {"Sr": {"Vzz_1e21_V_per_m2": 2.22, "asymmetry": 0.35, "isotope": "87Sr", "quadrupole_coupling_size_MHz": 16.4, "highest_NQR_line_MHz": 2.7}, "Ag1": {"Vzz_1e21_V_per_m2": -1.03, "asymmetry": 0.0}, "Ag2": {"Vzz_1e21_V_per_m2": -0.75, "asymmetry": 0.0}, "Ag3": {"Vzz_1e21_V_per_m2": -2.58, "asymmetry": 0.98}, "In": {"Vzz_1e21_V_per_m2": -7.36, "asymmetry": 0.0, "Vzz_axis": "along c", "isotope": "115In", "quadrupole_coupling_size_MHz": 137, "highest_NQR_line_MHz": 22.9}, "Sn1": {"Vzz_1e21_V_per_m2": -9.38, "asymmetry": 0.0}, "Sn2": {"Vzz_1e21_V_per_m2": 2.16, "asymmetry": 0.18}}}, "structure": {"cell": {"a": 4.635, "c": 11.8}, "sites": [["Sr", "2g", 0, 0.5, 0.2425], ["Ag", "1a", 0, 0, 0], ["Ag", "1b", 0.5, 0.5, 0], ["Ag", "2g", 0, 0.5, 0.639], ["In", "1c", 0.5, 0.5, 0.5], ["Sn", "1d", 0, 0, 0.5], ["Sn", "2g", 0, 0.5, 0.8686]], "relaxed_in": "r²SCAN", "starting_structure": "a calculated one from the Alexandria database"}, "ground_state": {"method": "r²SCAN", "program": "dft", "energy_above_hull_meV_per_atom": 17, "magnetic_order": "none"}, "notes_on_the_results": {"notes": ["At In, a coarser mesh of k-points changes the gradient by 7%.", "By Löwdin's projections, In's p orbital along the axis of Vzz holds 0.91 electrons, and the two across it 0.68 each on average. These counts move charge from anions to cations, so they compare only between sites with like neighbours, and to about 0.03 electron. In our tests such counts followed large changes of a gradient, but not always those of about 10%.", "At Sr, Ag1, Ag2, Ag3, Sn1 and Sn2, a coarser mesh of k-points may change the gradient by up to a quarter, or by 0.04 × 10²¹ V/m² where it is small.", "Where the asymmetry is near 1, Vzz's sign and axis say little."]}, "run_times": {"this_property": ["r²SCAN single point with electric field gradients (10 atoms, 1,568 k-points): 35 s on 16 vCPUs (AMD EPYC).", "r²SCAN single point with electric field gradients (10 atoms, 726 k-points): 52 s on 4 vCPUs (AMD EPYC).", "r²SCAN single point (10 atoms, 384 k-points): 45 s on 4 vCPUs (AMD EPYC).", "Together these used 16 vCPU-minutes."]}}